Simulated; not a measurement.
{"formula": "Ba3SrTi4O12", "space_group": "I4mm", "property": "refractive index and optical absorption", "method": {"name": "r²SCAN by independent particles, moved to HSE06's gap, without excitons, local fields, phonons or spin–orbit coupling", "program": "dft", "known_error": "In our tests on 54 crystals with direct gaps over 1.2 eV, it missed the refractive index measured below the gap by 3% on average, while Abbe numbers were about a quarter too high, and absorption near the edge was often only half the measured."}, "notes": ["The onsets share the error of HSE06's gap. In our tests on 25 oxides of early transition metals to which it gave 2 to 4 eV, HSE06 missed the measured gap, mostly an edge of absorption, by 0.4 eV on average, and was usually too wide.", "The remaining notes are on the crystal's structure and ground state.", "The gap in r²SCAN is typically 20 to 30% too narrow, by our tests."], "structure": {"cell": {"a": 7.912, "c": 8.123}, "sites": [["Ba", "2a", 0, 0, 0], ["Ba", "4b", 0, 0.5, 0.0006], ["Sr", "2a", 0, 0, 0.5089], ["Ti", "8c", 0.2492, 0.2492, 0.2591], ["O", "8c", 0.2466, 0.2466, 0.4848], ["O", "8d", 0.2476, 0, 0.7399], ["O", "8d", 0.2492, 0, 0.2408]], "relaxed_in": "r²SCAN", "starting_structure": "an ordered model of a disordered alloy, made by putting other elements into a structure from the Materials Project or the Crystallography Open Database and relaxing it with the learned potential PET-OMat"}, "values": {"refractive_index_at_long_wavelengths": 2.23, "electronic_permittivity": 4.96, "refractive_index_at_589_nm": 2.31, "refractive_index_at_589_nm_by_polarisation": {"across c": 2.33, "along c": 2.27}, "birefringence_at_long_wavelengths": 0.044, "birefringence_at_589_nm": 0.064, "abbe_number": 20, "onset_of_direct_absorption_at_1_per_μm_eV": 3.79, "onset_above_band_gap_eV": 0.47, "onset_of_direct_absorption_at_10_per_μm_eV": 4.18, "direct_absorption_at_589_nm_per_μm": 0, "efficiency_of_an_ideal_solar_cell_0.5_μm_thick_by_direct_absorption_percent": 0.3}, "ground_state": {"method": "r²SCAN", "program": "dft", "energy_above_hull_meV_per_atom": 6, "magnetic_order": "none"}, "notes_on_the_results": {"notes": ["Every transition is moved up by 1.08 eV, which makes the least direct gap 3.37 eV, as in HSE06. The band gap in HSE06 is 3.32 eV, and without phonons nothing is absorbed between the two.", "The transition across r²SCAN's least direct gap, at Γ, is forbidden or nearly so: its Kane energy 2|p|²/m is under 0.01 eV. The first transition at that point whose mean Kane energy is 1 eV or more lies 0.41 eV higher.", "Direct absorption that is under 1 per μm, but can still matter in a thick piece, begins at the least direct gap of 3.37 eV.", "Some polarisation reaches 1 per μm at 3.78 eV, and at 4.23 eV all of them do, a spread of 0.44 eV. By axis, it is first reached at 3.78 eV across c and 4.23 eV along c.", "Up to 10 eV, the mean ε₂, smoothed, has peaks of 9.3 at 5.8 eV and 4.3 at 8.7 eV."]}, "run_times": {"this_property": ["HSE06 single point (20 atoms, 32 k-points): 22 s on 16 vCPUs (AMD EPYC).", "r²SCAN single point with independent-particle optics, 2 runs (20 atoms, 4×4×4 k-mesh): 24 s (1 k-point for the optics, 69 empty bands) and 7.4 min (97 empty bands) on 4 vCPUs (AMD EPYC).", "Together these used 37 vCPU-minutes."]}}